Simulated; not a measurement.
{"formula": "La2ScAg", "space_group": "P4mm", "property": "relaxed structure and formation energy", "method": {"name": "r²SCAN", "program": "dft", "known_error": "On alloys and other crystals with few anions or none in our tests, it missed measured formation enthalpies by 0.05 eV per atom and volumes by 1.5% on average. Its competing phases and elements may have used any of our builds. Put on one zero, their energies agreed within 0.13 meV per atom in nine of ten, but about one magnetic run in fifty ended in another state."}, "notes": ["The hull is built from a list of measured and predicted phases of these elements, in the same method. Most of those were relaxed by a learned potential and then loosely by DFT, which in a few left the potential's cell as it was.", "In our tests the cohesive energies of 22 transition metals missed by 0.4 eV per atom on average, and a compound carries its elements' errors in proportion.", "The states at the Fermi level are averaged over about 0.1 eV.", "A label such as La1 counts that element's sites, in the structure's order.", "The formation energy is relative to double hcp La, hcp Sc (ferromagnetic in r²SCAN, unlike the real metal; the moments lower that metal by about 40 meV per Sc atom) and fcc Ag.", "Our list of phases has no other structure of this formula, so none was compared.", "r²SCAN can give a metal moments that are too large, or that the real one lacks, and can choose the wrong order."], "values": {"formation_energy_eV_per_atom": -0.103, "energy_above_hull_meV_per_atom": 38, "cohesive_energy_eV_per_atom": 3.79, "band_gap_eV": 0.0, "states_at_fermi_level_per_eV_per_atom": 0.86, "unenhanced_sommerfeld_coefficient_mJ_per_K2_per_mol_of_atoms": 2.03, "density_g_per_cm3": 6.2, "volume_Å3_per_atom": 28.84, "magnetic_order": "antiferromagnetic", "kind_of_order_is_decided_in_this_method": true, "net_moment_μB_per_formula_unit": 0.0, "dimensions_of_bonding": 3, "is_polar": true, "nearest_neighbours_Å": {"Sc–Ag": 2.93, "La–Ag": 3.37, "La–Sc": 3.52}, "neighbours": {"La1": "4 Ag at 3.37 Å, 1 Sc at 3.61 Å and 8 La (4 at 3.62 and 4 at 3.77 Å)", "La2": "4 Sc at 3.52 Å, 8 La (4 at 3.62 and 4 at 3.77 Å) and 1 Ag at 3.84 Å", "Sc": "4 Ag at 2.93 Å, 5 La (4 at 3.52 and 1 at 3.61 Å) and 4 Sc at 3.62 Å", "Ag": "4 Sc at 2.93 Å, 5 La (4 at 3.37 and 1 at 3.84 Å) and 4 Ag at 3.62 Å"}, "energy_above_that_mixture_meV_per_atom": 38}, "structure": {"cell": {"a": 3.623, "c": 8.787}, "sites": [["La", "1a", 0, 0, 0], ["La", "1b", 0.5, 0.5, 0.3145], ["Sc", "1a", 0, 0, 0.5895], ["Ag", "1b", 0.5, 0.5, 0.751]], "relaxed_in": "r²SCAN", "before_relaxation": {"source": "a calculated one from the Alexandria database", "space_group": "P4mm", "cell": {"a": 3.612, "c": 8.745}, "sites": [["La", "1a", 0, 0, 0], ["La", "1b", 0.5, 0.5, 0.314], ["Sc", "1a", 0, 0, 0.587], ["Ag", "1b", 0.5, 0.5, 0.7539]]}}, "notes_on_the_results": {"notes": ["DFT reaches this structure both by itself and after a learned potential has taken the relaxation's first steps. No distortion of lower symmetry was looked for, except any that an order of spins or orbitals brings, so the crystal may be unstable against one."]}, "run_times": {"relaxation_and_ground_state": ["The learned potential PET-MAD, first guess at the structure, which DFT may not use (4 atoms): 13 s on 4 vCPUs (AMD EPYC).", "r²SCAN single point, 14 runs: from 6 s (4 atoms, 294 k-points, light settings) to 79 s (8 atoms, 144 k-points, spin-polarised, light settings) on 4 vCPUs (AMD EPYC), summing to 9.2 min.", "r²SCAN single point (8 atoms, 972 k-points, spin-polarised): 50 s on 16 vCPUs (AMD EPYC).", "r²SCAN relaxation, 3 runs (4 atoms, spin-polarised): from 33 s (300 k-points, 4 steps) to 61 s (324 k-points, 7 steps) on 4 vCPUs (AMD EPYC), summing to 2.4 min.", "r²SCAN relaxation, 3 runs (spin-polarised): from 21 s (8 atoms, 200 k-points, 4 steps) to 44 s (4 atoms, 1,944 k-points, 5 steps) on 16 vCPUs (AMD EPYC), summing to 1.7 min.", "r²SCAN single point, 2 runs (8 atoms, 150 k-points, spin-polarised, light settings): 43 to 44 s each on 4 vCPUs (AMD EPYC).", "r²SCAN single point with band energies (8 atoms, 972 k-points, bands at 124 k-points, spin-polarised): 69 s on 16 vCPUs (AMD EPYC).", "Together these used 1.9 vCPU-hours."]}}